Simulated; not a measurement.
{"formula": "PdCu3Ga3", "space_group": "P6_3/m", "property": "orbital make-up of the electronic states", "method": {"name": "r²SCAN, with Löwdin's projections of the states", "program": "our DFT code", "known_error": "In our tests on 61 crystals, our DFT code and VASP agreed within 0.05 eV on a centre and 1 point on a share nine times in ten, but another choice of orbitals often changes a share by 10 to 60% of itself, and typically moves a centre by 0.1 eV, or by 0.3 for an early metal's d and 0.7 for a metal's p."}, "notes": ["Our DFT code projects the states on free atoms' orbitals, made orthogonal by Löwdin's method, and our own script averages over energy, so counts and shares are approximate.", "A shell's centre is the mean energy of the middle 80% of its filled states, over all its element's atoms, and its marks are the means around their 10% and 90% points. Its count includes its share of the bonds, so a formally empty shell has one too.", "Energies are from the Fermi level, and states are counted down to −12 eV, or −17 for Ga 4s and Ga 4p. A shell may have gaps between its marks, so its centre is a mean and needn't be a level. Weight in a distant band can pull a mark far out, and the centre too.", "Densities of states are of both spins, and are converged to about 5%, except beside narrow peaks and in dips. Those at the Fermi level are averaged over about 0.1 eV, so beside a steep edge they take in its tail.", "The rest of the states lies in shells that aren't named, such as most elements' outer s, or in no orbital, as between the atoms. Most metals' empty p shells aren't projected on, so their neighbours' counts and shares take in part of that weight."], "values": {"filled_shells": {"Pd 4d": {"electrons_per_atom": 9.3, "centre_eV": -3.85, "lower_mark_eV": -5.7, "upper_mark_eV": -2.1}, "Cu 3d": {"electrons_per_atom": 9.7, "centre_eV": -3.38, "lower_mark_eV": -4.7, "upper_mark_eV": -2.3}, "Ga 4s": {"electrons_per_atom": 1.1, "centre_eV": -7.0, "lower_mark_eV": -10.4, "upper_mark_eV": -1.4}, "Ga 4p": {"electrons_per_atom": 2.4, "centre_eV": -4.3, "lower_mark_eV": -8.8, "upper_mark_eV": -0.7}}, "states_at_the_fermi_level_per_eV_per_atom": 0.23, "mean_states_per_eV_per_atom_in_ranges_from_the_fermi_level": {"−1.5 to 0 eV": 0.34, "−0.3 to 0 eV": 0.29, "0 to 0.3 eV": 0.23, "0 to 1.5 eV": 0.22}, "shares_at_the_fermi_level_percent": {"Ga 4p": 46, "Cu 3d": 16, "Ga 4s": 12, "Pd 4d": 11, "the rest": 15}, "states_at_the_fermi_level_per_eV_per_atom_of_its_element": {"Pd 4d": 0.17, "Cu 3d": 0.087, "Ga 4s": 0.067, "Ga 4p": 0.25}}, "structure": {"cell": {"a": 7.229, "c": 4.166}, "sites": [["Pd", "2c", "1/3", "2/3", 0.25], ["Cu", "6h", 0.0456, 0.2251, 0.25], ["Ga", "6h", 0.4444, 0.3597, 0.25]], "relaxed_in": "r²SCAN", "starting_structure": "a calculated one from the Alexandria database"}, "ground_state": {"method": "r²SCAN", "program": "our DFT code", "energy_above_hull_meV_per_atom": 61, "magnetic_order": "none"}, "notes_on_the_results": {"notes": ["Within 1.5 eV of the Fermi level the density of states, per eV and atom and averaged over about 0.1 eV, is highest (0.40) at −0.65 eV. Within 1.5 eV of the Fermi level it is lowest (0.17) at +1.05 eV."]}, "run_times": {"this_property": ["Our DFT code, r²SCAN single point with density of states (14 atoms, 324 k-points, 1,936-point k-mesh for the density of states): 45 s on 16 vCPUs (Intel Xeon)."]}}